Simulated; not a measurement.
{"formula": "CsTaTeO6", "space_group": "P312", "property": "spin–orbit splittings at the band edges", "method": {"name": "r²SCAN with spin–orbit coupling", "program": "dft", "known_error": "In our tests on 11 semiconductors with no atom heavier than tellurium, r²SCAN's split-off energies were typically 5% under the measured ones (in Carrier and Wei, arXiv:cond-mat/0403409), while its gaps are usually too narrow, and its spin splittings have had only one test against measurement (Sakano et al., arXiv:1205.3005)."}, "notes": ["The bands, and so the gap, were made self-consistent with spin–orbit coupling, with no atom moved.", "Coordinates of k are in the reciprocal axes of the conventional cell.", "The remaining notes are on the crystal's structure and ground state.", "The gap in r²SCAN is typically 20 to 30% too narrow, by our tests."], "values": {"r²SCAN_gap_without_the_coupling_eV": 2.79, "r²SCAN_gap_with_the_coupling_eV": 2.78, "valence_top_at": "near k = (0.04, 0, 0)", "conduction_bottom_at": "Γ", "valence_spin_splitting_meV": 16, "valence_spin_splitting_coefficient_α_eV_Å": 0.15, "conduction_spin_splitting_meV": 0, "conduction_spin_splitting_coefficient_α_eV_Å": 0.06}, "structure": {"cell": {"a": 5.317, "c": 6.726}, "sites": [["Cs", "1a", 0, 0, 0], ["Ta", "1d", "1/3", "2/3", 0.5], ["Te", "1f", "2/3", "1/3", 0.5], ["O", "6l", 0.4003, 0.0086, 0.6634]], "relaxed_in": "r²SCAN", "starting_structure": "a calculated one from the Alexandria database"}, "ground_state": {"method": "r²SCAN", "program": "dft", "energy_above_hull_meV_per_atom": 106, "magnetic_order": "none"}, "notes_on_the_results": {"notes": ["Without the coupling, neither edge is a threefold level that lies clear of the other bands, so no split-off energy is given.", "Spins at the valence edge: the band's two branches lie 16 meV apart. The edge lies 0.057 Å⁻¹ from Γ, where time reversal makes them meet, and 4.0 meV higher than the band there. Near Γ they part by 2αk, with a linear coefficient α of 0.15 eV Å across [0 0 1] and next to nothing along it. The spins point towards the point or away from it, in a radial pattern. Their component along any one axis makes up at most 50% of their squared length, with each direction of k weighted by its splitting squared. Rashba's pattern makes up 0% of the spins' squared length, with the same weights.", "Spins at the conduction edge: the band's two branches lie within 1 meV of each other. Near Γ they part by 2αk, with a linear coefficient α of 0.06 eV Å across [0 0 1] and next to nothing along it. The spins point towards the point or away from it, in a radial pattern. Their component along any one axis makes up at most 50% of their squared length, with each direction of k weighted by its splitting squared. Rashba's pattern makes up 0% of the spins' squared length, with the same weights.", "The remaining notes are on the crystal's structure and ground state.", "The crystal lies 106 meV per atom above another structure of this formula, one from our own calculations in space group Imma."]}, "run_times": {"this_property": ["r²SCAN+SOC single point with band energies (9 atoms, 81 k-points, with a search for the band edges over many further k-points): 39 s on 16 vCPUs (Intel Xeon)."]}}